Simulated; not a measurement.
{"formula": "K2PmSmTe4", "space_group": "P2/m", "property": "effective masses", "method": {"name": "r²SCAN+rVV10 without spin–orbit coupling or phonons, as the bare bands' conductivity masses, averaged over each edge's carriers at 300 K", "program": "Our DFT code and BoltzTraP2 26.3.1", "known_error": "We have no test with 4f electrons in the core, and in our tests against HSE06 with spin–orbit coupling, r²SCAN's mean masses were 8% off for the electrons of 12 semiconductors and 13% off for the holes of nine, which were mostly too light."}, "notes": ["A carrier's mass is the harmonic mean over directions.", "The distance to the next band is the least at one k-point, among the states within 0.1 eV of the edge.", "Spin–orbit coupling on its heavy atoms can change the masses markedly.", "Real 4f levels, which are left out, can lie within the gap, and then take the place of a band edge.", "Spin–orbit coupling splits a degenerate valence top, and can make the holes' density-of-states mass lighter.", "Coordinates of k are in the reciprocal axes of the conventional cell.", "The remaining notes are on the crystal's structure and ground state.", "Pm and Sm are calculated as trivalent, with their 4f electrons held in the core, so those moments and levels are left out. Their PAW files are pslibrary's, regenerated with an added f projector that was set by agreement with VASP.", "Sm's empty 4f level may really lie below the conduction band, and narrow the gap.", "The gap in r²SCAN+rVV10 is typically 20 to 30% too narrow, by our tests.", "With spin–orbit coupling a gap in r²SCAN+rVV10 is usually too narrow, so it needn't be nearer the real one than the gap without.", "The ground state's values with spin–orbit coupling are our DFT code's without it, plus the changes that VASP finds in r²SCAN, since our DFT code can't add it with our PAW files that hold 4f electrons in the core."], "caution": "The crystal's structure or ground state is in some doubt; see the notes after the results.", "structure": {"cell": {"a": 7.868, "b": 4.542, "c": 8.523, "beta": 107.92}, "sites": [["K", "1a", 0, 0, 0], ["K", "1e", 0.5, 0.5, 0], ["Pm", "1f", 0, 0.5, 0.5], ["Sm", "1g", 0.5, 0, 0.5], ["Te", "2m", 0.2402, 0, 0.7167], ["Te", "2n", 0.2626, 0.5, 0.2839]], "relaxed_in": "r²SCAN+rVV10", "starting_structure": "a calculated one from the Alexandria database"}, "values": {"electron_mass_mₑ": 0.49, "electron_masses_by_direction_mₑ": {"at 2° from the normal to the ab plane": 0.72, "across that direction": 0.42}, "electron_density_of_states_mass_mₑ": 1.2, "effective_density_of_conduction_states_at_300_K_per_cm3": 3.3e+19, "conduction_bottom_at": "zone-boundary point k = (0.5, 0.5, −0.5)", "distance_to_the_next_conduction_band_eV": 0.0, "hole_mass_mₑ": 0.53, "hole_masses_by_direction_mₑ": {"along b": 0.38, "along a": 0.38, "normal to the ab plane": 2.0}, "hole_density_of_states_mass_mₑ": 1.0, "effective_density_of_valence_states_at_300_K_per_cm3": 2.5e+19, "valence_top_at": "Γ", "distance_to_the_next_valence_band_eV": 0.0}, "ground_state": {"method": "r²SCAN+rVV10", "program": "our DFT code", "energy_above_hull_meV_per_atom": 0, "magnetic_order_without_4f_moments": "none"}, "notes_on_the_results": {"notes": ["The conduction band comes within 0.02 eV of its bottom at Γ too.", "Two bands meet at the valence top, to within 5 meV.", "The remaining notes are on the crystal's structure and ground state.", "The ground state's band edges weren't searched for again with spin–orbit coupling, so its gap with that may be too wide."]}, "run_times": {"this_property": ["Our DFT code, r²SCAN+rVV10 single point with band energies, 6 runs (8 atoms, 32 k-points): from 8 s (bands at 63 k-points) to 19 s (bands at 320 k-points) on 16 vCPUs, summing to 69 s.", "BoltzTraP2, band interpolation and Boltzmann transport (8 atoms, 5 bands, 640 irreducible k-points): 25 s on 4 vCPUs (AMD EPYC).", "Together these used 20 vCPU-minutes."]}}